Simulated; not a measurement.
{"formula": "Cd2Si2As3P", "space_group": "C2", "property": "surface energy and band edges", "of": {"face": "(1 0 1)", "termination": "As, with Cd2Si2AsP at 0.15 Å beneath it as cut"}, "method": {"name": "r²SCAN on a slab, with HSE06 for the band edges that are marked so", "program": "dft", "known_error": "In our tests on ten faces, ionisation energies were on average 0.4 eV off in HSE06 and 0.8 in r²SCAN, and up to 1.1 and 1.7 too low (MgO), and seven faces' affinities 0.3 and 0.4 eV off on average, and up to 0.9 and 1.2; the surface energy is untested."}, "notes": ["The band edges are the crystal's own, and leave out the face's states in the gap.", "The cut breaks 4.3 Si–As (2.36 Å), 2.1 Cd–As (2.64 Å) and 2.1 Cd–P (2.57 Å) bonds per nm², for the two new faces together.", "The slab is bare and stoichiometric. A learned potential (PET-OMat) chose its cut and starting positions, from which r²SCAN relaxed it, with its middle held. A reconstruction may have been missed.", "The remaining notes are on the crystal's structure and ground state.", "The gap in r²SCAN is typically 20 to 30% too narrow, by our tests."], "structure": {"cell": {"a": 12.241, "b": 5.881, "c": 5.841, "beta": 117.92}, "sites": [["Cd", "4c", 0.1211, 0, 0.8625], ["Si", "4c", 0.1229, 0.5128, 0.378], ["As", "2a", 0, 0.3002, 0], ["As", "4c", 0.2496, 0.7607, 0.2888], ["P", "2b", 0, 0.7113, 0.5]], "relaxed_in": "r²SCAN", "starting_structure": "a calculated one from the Open Quantum Materials Database", "slab": {"atoms": 72, "thickness_A": 17.9, "surface_cell": {"a": 5.88, "b": 15.84, "gamma": 90.0}}}, "values": {"surface_energy_J_per_m2": 0.69, "ionisation_energy_eV": 5.34, "electron_affinity_eV": 3.96, "ionisation_energy_hse06_eV": 5.53, "electron_affinity_hse06_eV": 3.81, "gap_at_face_eV": 0.89, "empty_surface_states_below_conduction_bottom_eV": 0.49, "tensile_surface_stress_averaged_over_directions_N_per_m": 0.5, "outer_atoms_move_out_from_slab_middle_A": {"As": 0.35}}, "ground_state": {"method": "r²SCAN", "program": "dft", "energy_above_hull_meV_per_atom": 3, "magnetic_order": "none"}, "run_times": {"this_property": ["The learned potential PET-OMat, first guess at the structure, which DFT may not use (8 atoms): 14 s on 4 vCPUs (Intel Xeon).", "The learned potential PET-OMat, screening and relaxations of candidate slabs, 3 runs (at most 128 atoms): from 54 s (1 face) to 5.7 min (15 faces) on 16 vCPUs, summing to 7.8 min.", "r²SCAN relaxation in a fixed cell, 6 runs (cell with vacuum): from 61 s (48 atoms, 6 k-points, 6 steps) to 2.1 min (72 atoms, 8 k-points, 6 steps) on 16 vCPUs (AMD EPYC), summing to 9.7 min.", "r²SCAN single point, 19 runs: from 18 s (16 atoms, 105 k-points) to 4.7 min (64 atoms, 48 k-points, cell with vacuum) on 16 vCPUs (AMD EPYC), summing to 23 min.", "r²SCAN single point, 4 runs: from 12 s (8 atoms, 60 k-points) to 23 s (8 atoms, 170 k-points) on 4 vCPUs (AMD EPYC), summing to 65 s.", "r²SCAN single point with band energies, 3 runs (cell with vacuum): from 1.9 min (64 atoms, 6 k-points, bands at 17 k-points) to 3.1 min (72 atoms, 10 k-points, bands at 18 k-points) on 16 vCPUs (AMD EPYC), summing to 7.5 min.", "r²SCAN single point with band energies, 2 runs (8 atoms, bands at 1 k-point): 7 s (42 k-points) and 9 s (75 k-points) on 4 vCPUs (AMD EPYC).", "HSE06 single point with band energies (8 atoms, 75 k-points, bands at 5 k-points): 25 s on 16 vCPUs (AMD EPYC).", "HSE06 single point (48 atoms, 6 k-points, cell with vacuum): 40 min on 32 vCPUs (AMD EPYC).", "HSE06 single point, 2 runs (48 atoms, cell with vacuum): 38 min (4 k-points) and 43 min (6 k-points) on 16 vCPUs (AMD EPYC).", "Together these used 56 vCPU-hours.", "These runs were for 5 cuts of its faces together."]}}